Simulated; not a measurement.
{"series": "The ions of WOₙF, in the gas", "what_changes": "the number of O ligands, n", "about": "These values are gathered from the members' own records, and the series may have further members that aren't given here. A pair of members is compared in the methods that have both. The methods disagree on it if two put it in opposite orders, each by more than any stated margin, and it's otherwise too close to tell if one is within that margin. Signs are counted likewise. A percentage is null where the mean size is within the margin. Agreement between methods doesn't show that they're right.", "quantities": [{"quantity": "the vertical ionisation energy, in eV", "methods_and_checks": ["Single points in PySCF, in a triple-zeta basis with diffuse functions (quadruple zeta for CCSD(T)), on ωB97X-D3(BJ) structures, with a shared spin–orbit shift and, unless the value is vertical, zero-point energy. A member may never have been made. The check that follows covers only the members that are marked as within it. On 24 measured vertical ionisation energies of transition metals' compounds (d⁰ and d¹⁰ halides and oxides, metallocenes and two carbonyls), ωB97M-V is off by a mean of 0.22 eV (2.3%), which passes the limit of 5% that was set beforehand, as do its trends."], "members": [{"member": "WF", "note": "The spin–orbit shift, which is only rough for a transition metal's ions, is 0.11 eV for this value.", "ωB97M-V": 8.18, "PBE0-D3(BJ)": 8.32, "r²SCAN-D4": 8.32, "B2GP-PLYP-D3(BJ)": 8.14, "CCSD(T)": 8.19}, {"member": "WOF", "ωB97M-V": 9.43, "PBE0-D3(BJ)": 9.56, "r²SCAN-D4": 9.55, "B2GP-PLYP-D3(BJ)": 9.38, "CCSD(T)": 9.44}, {"member": "WO2F", "ωB97M-V": 10.41, "PBE0-D3(BJ)": 10.42, "r²SCAN-D4": 10.36, "B2GP-PLYP-D3(BJ)": 10.12, "CCSD(T)": 10.21}], "agreement": {"margin": 0.05, "all methods": {"on_each_member's_sign": {"agree": 3, "disagree": 0}, "on_each_pair's_order": {"agree": 3, "disagree": 0}}, "PBE0-D3(BJ) against ωB97M-V": {"on_each_member's_sign": {"agree": 3, "disagree": 0}, "on_each_pair's_order": {"agree": 3, "disagree": 0}, "mean_difference": 0.0933, "mean_absolute_difference_as_percent_of_the_mean_size": 1.0, "mean_absolute_difference_in_changes_between_members_as_percent_of_their_mean_size": 5.8}, "r²SCAN-D4 against ωB97M-V": {"on_each_member's_sign": {"agree": 3, "disagree": 0}, "on_each_pair's_order": {"agree": 3, "disagree": 0}, "mean_difference": 0.07, "mean_absolute_difference_as_percent_of_the_mean_size": 1.1, "mean_absolute_difference_in_changes_between_members_as_percent_of_their_mean_size": 8.5}, "B2GP-PLYP-D3(BJ) against ωB97M-V": {"on_each_member's_sign": {"agree": 3, "disagree": 0}, "on_each_pair's_order": {"agree": 3, "disagree": 0}, "mean_difference": -0.127, "mean_absolute_difference_as_percent_of_the_mean_size": 1.4, "mean_absolute_difference_in_changes_between_members_as_percent_of_their_mean_size": 11.2}, "CCSD(T) against ωB97M-V": {"on_each_member's_sign": {"agree": 3, "disagree": 0}, "on_each_pair's_order": {"agree": 3, "disagree": 0}, "mean_difference": -0.06, "mean_absolute_difference_as_percent_of_the_mean_size": 0.8, "mean_absolute_difference_in_changes_between_members_as_percent_of_their_mean_size": 9.4}}}, {"quantity": "the adiabatic ionisation energy, in eV", "methods_and_checks": ["Single points in PySCF, in a triple-zeta basis with diffuse functions (quadruple zeta for CCSD(T)), on ωB97X-D3(BJ) structures, with a shared spin–orbit shift and, unless the value is vertical, zero-point energy. A member may never have been made. Each ion has the lowest form that any start reached. Other isomers weren't searched for, and may lie lower. The check that follows covers only the members that are marked as within it. On 23 measured adiabatic ionisation energies of transition metals' compounds (small oxides, carbonyls, Cp compounds and three monofluorides), ωB97M-V is off by a mean of 0.22 eV (2.9%), which passes the limit of 5% that was set beforehand, as do its trends."], "members": [{"member": "WF", "note": "The spin–orbit shift, which is only rough for a transition metal's ions, is 0.12 eV for this value.", "ωB97M-V": 7.97, "PBE0-D3(BJ)": 8.08, "r²SCAN-D4": 8.09, "B2GP-PLYP-D3(BJ)": 7.93, "CCSD(T)": 8.0}, {"member": "WOF", "ωB97M-V": 8.79, "PBE0-D3(BJ)": 8.83, "r²SCAN-D4": 8.74, "B2GP-PLYP-D3(BJ)": 8.68, "CCSD(T)": 8.8}, {"member": "WO2F", "ωB97M-V": 9.87, "PBE0-D3(BJ)": 9.8, "r²SCAN-D4": 9.72, "B2GP-PLYP-D3(BJ)": 9.58, "CCSD(T)": 9.72}], "agreement": {"margin": 0.05, "all methods": {"on_each_member's_sign": {"agree": 3, "disagree": 0}, "on_each_pair's_order": {"agree": 3, "disagree": 0}}, "PBE0-D3(BJ) against ωB97M-V": {"on_each_member's_sign": {"agree": 3, "disagree": 0}, "on_each_pair's_order": {"agree": 3, "disagree": 0}, "mean_difference": 0.0267, "mean_absolute_difference_as_percent_of_the_mean_size": 0.8, "mean_absolute_difference_in_changes_between_members_as_percent_of_their_mean_size": 9.5}, "r²SCAN-D4 against ωB97M-V": {"on_each_member's_sign": {"agree": 3, "disagree": 0}, "on_each_pair's_order": {"agree": 3, "disagree": 0}, "mean_difference": -0.0267, "mean_absolute_difference_as_percent_of_the_mean_size": 1.2, "mean_absolute_difference_in_changes_between_members_as_percent_of_their_mean_size": 14.2}, "B2GP-PLYP-D3(BJ) against ωB97M-V": {"on_each_member's_sign": {"agree": 3, "disagree": 0}, "on_each_pair's_order": {"agree": 3, "disagree": 0}, "mean_difference": -0.147, "mean_absolute_difference_as_percent_of_the_mean_size": 1.7, "mean_absolute_difference_in_changes_between_members_as_percent_of_their_mean_size": 13.2}, "CCSD(T) against ωB97M-V": {"on_each_member's_sign": {"agree": 3, "disagree": 0}, "on_each_pair's_order": {"agree": 3, "disagree": 0}, "mean_difference": -0.0367, "mean_absolute_difference_as_percent_of_the_mean_size": 0.7, "mean_absolute_difference_in_changes_between_members_as_percent_of_their_mean_size": 9.5}}}, {"quantity": "the adiabatic electron affinity, in eV", "methods_and_checks": ["Single points in PySCF, in a triple-zeta basis with diffuse functions (quadruple zeta for CCSD(T)), on ωB97X-D3(BJ) structures, with a shared spin–orbit shift and, unless the value is vertical, zero-point energy. A member may never have been made. Each ion has the lowest form that any start reached. Other isomers weren't searched for, and may lie lower. The check that follows covers only the members that are marked as within it. On 36 measured adiabatic electron affinities of transition metals' compounds (mostly oxides and carbonyls, with only two halides), ωB97M-V is off by a mean of 0.20 eV (9.8%), which passes the limit of 12% that was set beforehand, as do its trends."], "members": [{"member": "WF", "ωB97M-V": 1.36, "PBE0-D3(BJ)": 1.04, "r²SCAN-D4": 0.97, "B2GP-PLYP-D3(BJ)": 1.24, "CCSD(T)": 1.34}, {"member": "WOF", "note": "The methods disagree on the spin of WOF⁻: the singlet is lower in r²SCAN-D4, by up to 0.08 eV. The relaxed WOF⁻ is taken as the triplet in every method.", "ωB97M-V": 1.93, "PBE0-D3(BJ)": 1.6, "r²SCAN-D4": 1.44, "B2GP-PLYP-D3(BJ)": 1.8, "CCSD(T)": 1.84}, {"member": "WO2F", "ωB97M-V": 2.6, "PBE0-D3(BJ)": 2.42, "r²SCAN-D4": 2.32, "B2GP-PLYP-D3(BJ)": 2.49, "CCSD(T)": 2.59}], "agreement": {"margin": 0.05, "all methods": {"on_each_member's_sign": {"agree": 3, "disagree": 0}, "on_each_pair's_order": {"agree": 3, "disagree": 0}}, "PBE0-D3(BJ) against ωB97M-V": {"on_each_member's_sign": {"agree": 3, "disagree": 0}, "on_each_pair's_order": {"agree": 3, "disagree": 0}, "mean_difference": -0.277, "mean_absolute_difference_as_percent_of_the_mean_size": 14.1, "mean_absolute_difference_in_changes_between_members_as_percent_of_their_mean_size": 12.1}, "r²SCAN-D4 against ωB97M-V": {"on_each_member's_sign": {"agree": 3, "disagree": 0}, "on_each_pair's_order": {"agree": 3, "disagree": 0}, "mean_difference": -0.387, "mean_absolute_difference_as_percent_of_the_mean_size": 19.7, "mean_absolute_difference_in_changes_between_members_as_percent_of_their_mean_size": 16.9}, "B2GP-PLYP-D3(BJ) against ωB97M-V": {"on_each_member's_sign": {"agree": 3, "disagree": 0}, "on_each_pair's_order": {"agree": 3, "disagree": 0}, "mean_difference": -0.12, "mean_absolute_difference_as_percent_of_the_mean_size": 6.1, "mean_absolute_difference_in_changes_between_members_as_percent_of_their_mean_size": 1.6}, "CCSD(T) against ωB97M-V": {"on_each_member's_sign": {"agree": 3, "disagree": 0}, "on_each_pair's_order": {"agree": 3, "disagree": 0}, "mean_difference": -0.04, "mean_absolute_difference_as_percent_of_the_mean_size": 2.0, "mean_absolute_difference_in_changes_between_members_as_percent_of_their_mean_size": 6.5}}}, {"quantity": "the peak of the total cross section for ionisation by electrons, in Å²", "methods_and_checks": ["The binary-encounter-Bethe (BEB) model, on PySCF's Hartree–Fock orbitals with its threshold moved to DFT's ionisation energy, or on G₀W₀'s levels from ωB97X-D3(BJ). Both have core potentials beyond Ne. On 1 measured peak cross section of a transition metal's compound, BEB on Hartree–Fock's levels is off by 0.30 Å² (2.0%), but that is too few to judge."], "members": [{"member": "WF", "BEB on Hartree–Fock's levels": 6.92, "BEB on G₀W₀'s levels": 7.77}, {"member": "WOF", "BEB on Hartree–Fock's levels": 6.62, "BEB on G₀W₀'s levels": 7.85}, {"member": "WO2F", "BEB on Hartree–Fock's levels": 7.17, "BEB on G₀W₀'s levels": 8.56}], "agreement": {"BEB on G₀W₀'s levels against BEB on Hartree–Fock's levels": {"on_each_member's_sign": {"agree": 3, "disagree": 0}, "on_each_pair's_order": {"agree": 2, "disagree": 1}, "mean_difference": 1.16, "mean_absolute_difference_as_percent_of_the_mean_size": 16.8, "mean_absolute_difference_in_changes_between_members_as_percent_of_their_mean_size": 98.2}}}, {"quantity": "the mean static electronic polarisability, in Å³", "methods_and_checks": ["ωB97M-V without its VV10 term, in PySCF, with all electrons in x2c-TZVPPall and diffuse functions. The polarisability is the electronic part alone, from the dipole in small static fields. The check that follows covers only the members that are marked as within it. On 16 measured polarisabilities (of hydrides, halides, three metallocenes and OsO4), ωB97M-V is off by a mean of 0.31 Å³ (3.6%), which passes the limit of 6% that was set beforehand, as do its trends."], "members": [{"member": "WF", "ωB97M-V": 8.25}, {"member": "WOF", "ωB97M-V": 6.78}, {"member": "WO2F", "ωB97M-V": 6.41}]}]}